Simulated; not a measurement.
{"formula": "Ba2SrMoO6", "space_group": "C2/m", "property": "surface energy and band edges", "of": {"face": "(3 1 -1)", "termination": "O, with O at 0.34 Å and O at 1.21 Å beneath it as cut"}, "method": {"name": "r²SCAN on a slab, with HSE06 for the band edges that are marked so", "program": "dft", "known_error": "In our tests on ten faces, ionisation energies were on average 0.4 eV off in HSE06 and 0.8 in r²SCAN, and up to 1.1 and 1.7 too low (MgO), and seven faces' affinities 0.3 and 0.4 eV off on average, and up to 0.9 and 1.2; the surface energy is untested."}, "notes": ["The band edges are the crystal's own, and leave out the face's states in the gap.", "The cut parts a slightly buckled plane of atoms, and a face that ends in the whole plane can have very different values.", "The cut breaks 15.3 Ba–O (2.80 to 3.25 Å), 3.8 Mo–O (1.93 Å) and 3.8 Sr–O (2.44 Å) bonds per nm², besides 7.6 Ba–O (3.38 to 3.48 Å) contacts, for the two new faces together.", "The slab is bare and stoichiometric. A learned potential (PET-OMat) chose its cut and starting positions, from which r²SCAN relaxed it, with its middle held. A reconstruction may have been missed.", "The remaining notes are on the crystal's structure and ground state.", "The gap in r²SCAN is typically 20 to 30% too narrow, by our tests."], "caution": "Some of these results are doubtful; see the notes after them.", "values": {"surface_energy_J_per_m2": 0.77, "ionisation_energy_eV": 5.71, "electron_affinity_eV": 3.15, "ionisation_energy_hse06_eV": 6.42, "electron_affinity_hse06_eV": 2.89, "gap_at_face_eV": 2.1, "filled_surface_states_above_valence_top_eV": 0.46, "tensile_surface_stress_averaged_over_directions_N_per_m": 0.2, "outer_atoms_move_out_from_slab_middle_A": {"O": -0.41}}, "structure": {"cell": {"a": 10.422, "b": 6.023, "c": 6.133, "beta": 124.99}, "sites": [["Ba", "4i", 0.2476, 0, 0.7404], ["Sr", "2a", 0, 0, 0], ["Mo", "2d", 0, 0.5, 0.5], ["O", "4i", 0.2818, 0, 0.209], ["O", "8j", 0.0407, 0.2747, 0.3238]], "relaxed_in": "r²SCAN", "starting_structure": "a calculated one from the Alexandria database", "slab": {"atoms": 60, "thickness_A": 18.1, "surface_cell": {"a": 6.1, "b": 8.6, "gamma": 88.7}}}, "ground_state": {"method": "r²SCAN", "program": "dft", "energy_above_hull_meV_per_atom": 0, "magnetic_order": "none"}, "notes_on_the_results": {"notes": ["The surface stress isn't converged with thickness: a thinner slab gives 0.4 N/m."]}, "run_times": {"this_property": ["The learned potential PET-OMat, first guess at the structure, which DFT may not use (10 atoms): 7 s on 4 vCPUs (AMD EPYC).", "The learned potential PET-OMat, screening and relaxations of candidate slabs, 4 runs (at most 128 atoms): from 85 s (1 face) to 9.1 min (12 faces) on 16 vCPUs (AMD EPYC), summing to 15 min.", "r²SCAN relaxation in a fixed cell, 6 runs (cell with vacuum): from 23 s (30 atoms, 9 k-points, 7 steps) to 56 s (80 atoms, 6 k-points, 7 steps) on 16 vCPUs (AMD EPYC), summing to 3.6 min.", "r²SCAN single point, 8 runs (cell with vacuum): from 21 s (40 atoms, 12 k-points) to 64 s (80 atoms, 8 k-points) on 16 vCPUs (AMD EPYC), summing to 4.8 min.", "r²SCAN single point, 5 runs: from 13 s (10 atoms, 96 k-points) to 32 s (40 atoms, 4 k-points, cell with vacuum) on 4 vCPUs (AMD EPYC), summing to 98 s.", "r²SCAN single point with band energies, 3 runs (cell with vacuum): from 53 s (50 atoms, 16 k-points, bands at 20 k-points) to 77 s (80 atoms, 8 k-points, bands at 17 k-points) on 16 vCPUs (AMD EPYC), summing to 3.1 min.", "r²SCAN single point with band energies, 2 runs (10 atoms, bands at 1 k-point): 8 s (4×4×4 k-mesh) and 8 s (48 k-points) on 4 vCPUs (AMD EPYC).", "HSE06 single point with band energies (10 atoms, 4×4×4 k-mesh, bands at 1 k-point): 17 s on 16 vCPUs (AMD EPYC).", "HSE06 single point, 2 runs (4 k-points, cell with vacuum): 25 s (30 atoms) and 44 s (40 atoms) on 16 vCPUs (AMD EPYC).", "Together these used 7.7 vCPU-hours.", "These runs were for 4 cuts of its faces together."]}}